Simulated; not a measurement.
{"conductor": "OsAl (CsCl type)", "space_group": "Pm-3m (221)", "shape": "a free-standing (110) film", "atoms_in_the_bare_cut's_repeat": "Al2Os2", "nominal_thickness_nm_at_r²SCAN's_lattice": 0.42, "series": ["The (110) films of OsAl (CsCl type)"], "about": "The ballistic conductance counts the channels that are open along the current, with the atoms at rest. It's the most that this perfect periodic structure could pass, with ideal contacts, and isn't a resistivity: a real line conducts far less once it's longer than a mean free path, and roughness can scatter its surface's states most.", "method": "Plane-wave PAW DFT in VASP, in r²SCAN, PBEsol, RPBE and PBEsol+SOC, at 450 eV, with the datasets Al and Os, about 15 Å of vacuum and no dipole correction. The structure is r²SCAN's, and in PBEsol and RPBE it's scaled evenly to that method's own bulk volume, without being relaxed again. PBEsol+SOC adds spin–orbit coupling to PBEsol's converged potential, without further self-consistency. The self-consistent run, which gives the work function, has a Gaussian smearing of 0.06 eV, and k-points that span 60 Å or more. In its fixed potential we took the bands and their slopes at 1213 k-points in r²SCAN, on a mesh that is 3 times as fine near the Fermi level. Our own script then continued each level linearly across its cell of that mesh, found the chemical potential at 300 K, and averaged the number of open channels over the electrons' energies. The bulk's values are calculated likewise, along the same direction. The nominal thickness is that of a layer that holds the conductor's atoms at the bulk's mean volume for an atom. The excess energy is at 0 K, over as much of the bulk crystal as its atoms make. 1 fΩ m² is 10⁻¹⁵ Ω m², and one quantum is 77.5 µS.", "structure_found_by": "It's a flat cut through the crystal. It keeps r²SCAN's bulk lattice along its plane, in the shortest repeat. PBEsol relaxed all its atoms, both as cut and from a shaken start with no symmetry. The shaken one ended no lower, to within 4 meV, so r²SCAN then relaxed the other. Longer repeats and other packings weren't searched, so it needn't be the lowest form, and a real film might reconstruct or break up. r²SCAN's relaxation has 0.1 eV of smearing, and k-points that span 40 Å or more. With those it also tried a start with parallel moments and one with mixed signs. No moment of 0.1 μB stayed that lowers the cell by 3 meV, so the final runs start with no spin.", "tests": "Our sums gave free electrons' exact conductance within 1% in one, two and three dimensions, but they can miscount at a node or a small gap, usually upwards, unless the mesh there is very fine. Several metals' bulk conductances are within about 1% of those that a second code, our DFT code, gave by another method, and CoSi's and CuAl2's within 3%. A finer mesh moved most tested bulks' by at most about 1%. In seven films, of Cu, Ru, Mo, NiAl, MoP, CoSi and NbAs, a cutoff of 600 eV, 5 Å more vacuum, denser k-points or a finer mesh for the bands moved r²SCAN's conductance by at most 1.1%, its excess energy by 0.4% and its work function by 0.03 eV (0.7%). ", "lab_check": "The conductance hasn't been checked against measurements. The work functions missed our check, on 24 clean faces of ten elements, in films of 1.5 nm or more, against Derry, Kern and Worth's recommended values (as arXiv:1902.07811 quotes them). On average r²SCAN's were 0.28 eV (5.9%) off, PBEsol's 0.20 eV (4.2%) and RPBE's 0.41 eV (8.7%), mostly too low, where our mark was 5%. Their changes between faces were 38 to 43% off, against a mark of 35%, though about 89% had the right sign.", "results": {"r²SCAN": {"ballistic_conductance_along": {"[001]": {"in_quanta_of_2e2_over_h_per_nm_of_width": 8.22, "per_area_of_the_cross_section_per_fOhm_m2": 1.5, "the_bulk's_per_fOhm_m2": 1.26, "over_the_bulk's": 1.2, "quanta_with_the_chemical_potential_shifted_by_eV": {"-0.2": 8.62, "-0.1": 8.35, "+0.1": 8.1, "+0.2": 7.61}, "conductivity_over_the_bulk's_if_all_states_had_one_lifetime": 0.942}, "[1-10]": {"in_quanta_of_2e2_over_h_per_nm_of_width": 7.13, "per_area_of_the_cross_section_per_fOhm_m2": 1.3, "the_bulk's_per_fOhm_m2": 1.36, "over_the_bulk's": 0.96, "quanta_with_the_chemical_potential_shifted_by_eV": {"-0.2": 6.99, "-0.1": 7.1, "+0.1": 7.34, "+0.2": 7.26}, "conductivity_over_the_bulk's_if_all_states_had_one_lifetime": 0.553}}, "density_of_states_at_the_chemical_potential_per_eV_and_atom_of_the_conductor": 1.05, "the_bulk's_density_of_states": 0.623, "work_function_eV": 4.76, "excess_energy_eV_per_atom": 1.078, "excess_energy_per_nominal_surface_J_m2": 2.72}, "PBEsol": {"lengths_scaled_by": 0.9991, "ballistic_conductance_along": {"[001]": {"in_quanta_of_2e2_over_h_per_nm_of_width": 8.24, "per_area_of_the_cross_section_per_fOhm_m2": 1.51, "the_bulk's_per_fOhm_m2": 1.27, "over_the_bulk's": 1.19, "quanta_with_the_chemical_potential_shifted_by_eV": {"-0.2": 8.34, "-0.1": 8.29, "+0.1": 8.18, "+0.2": 7.51}, "conductivity_over_the_bulk's_if_all_states_had_one_lifetime": 0.916}, "[1-10]": {"in_quanta_of_2e2_over_h_per_nm_of_width": 7.09, "per_area_of_the_cross_section_per_fOhm_m2": 1.3, "the_bulk's_per_fOhm_m2": 1.37, "over_the_bulk's": 0.947, "quanta_with_the_chemical_potential_shifted_by_eV": {"-0.2": 6.98, "-0.1": 7.03, "+0.1": 7.35, "+0.2": 7.3}, "conductivity_over_the_bulk's_if_all_states_had_one_lifetime": 0.528}}, "density_of_states_at_the_chemical_potential_per_eV_and_atom_of_the_conductor": 1.1, "the_bulk's_density_of_states": 0.643, "work_function_eV": 4.74, "excess_energy_eV_per_atom": 1.055, "excess_energy_per_nominal_surface_J_m2": 2.66}, "RPBE": {"lengths_scaled_by": 1.0117, "ballistic_conductance_along": {"[001]": {"in_quanta_of_2e2_over_h_per_nm_of_width": 8.22, "per_area_of_the_cross_section_per_fOhm_m2": 1.49, "the_bulk's_per_fOhm_m2": 1.23, "over_the_bulk's": 1.21, "quanta_with_the_chemical_potential_shifted_by_eV": {"-0.2": 8.12, "-0.1": 8.27, "+0.1": 8.15, "+0.2": 7.4}, "conductivity_over_the_bulk's_if_all_states_had_one_lifetime": 0.936}, "[1-10]": {"in_quanta_of_2e2_over_h_per_nm_of_width": 7.05, "per_area_of_the_cross_section_per_fOhm_m2": 1.27, "the_bulk's_per_fOhm_m2": 1.33, "over_the_bulk's": 0.956, "quanta_with_the_chemical_potential_shifted_by_eV": {"-0.2": 6.97, "-0.1": 7.05, "+0.1": 7.35, "+0.2": 7.24}, "conductivity_over_the_bulk's_if_all_states_had_one_lifetime": 0.531}}, "density_of_states_at_the_chemical_potential_per_eV_and_atom_of_the_conductor": 1.16, "the_bulk's_density_of_states": 0.683, "work_function_eV": 4.56, "excess_energy_eV_per_atom": 0.927, "excess_energy_per_nominal_surface_J_m2": 2.28}, "PBEsol+SOC": {"lengths_scaled_by": 0.9991, "ballistic_conductance_along": {"[001]": {"in_quanta_of_2e2_over_h_per_nm_of_width": 7.69, "per_area_of_the_cross_section_per_fOhm_m2": 1.41, "the_bulk's_per_fOhm_m2": 1.21, "over_the_bulk's": 1.16, "quanta_with_the_chemical_potential_shifted_by_eV": {"-0.2": 7.94, "-0.1": 7.96, "+0.1": 7.48, "+0.2": 6.78}, "conductivity_over_the_bulk's_if_all_states_had_one_lifetime": 0.896}, "[1-10]": {"in_quanta_of_2e2_over_h_per_nm_of_width": 4.82, "per_area_of_the_cross_section_per_fOhm_m2": 0.882, "the_bulk's_per_fOhm_m2": 1.25, "over_the_bulk's": 0.705, "quanta_with_the_chemical_potential_shifted_by_eV": {"-0.2": 6.11, "-0.1": 5.58, "+0.1": 4.82, "+0.2": 4.59}, "conductivity_over_the_bulk's_if_all_states_had_one_lifetime": 0.341}}, "density_of_states_at_the_chemical_potential_per_eV_and_atom_of_the_conductor": 1.05, "the_bulk's_density_of_states": 0.63}}, "agreement_on_the_conductance_per_area": {"[001]": {"range_across_methods_as_percent_of_their_mean": 7, "it_is": "above the bulk's in every method"}, "[1-10]": {"range_across_methods_as_percent_of_their_mean": 35, "it_is": "below the bulk's in every method"}}, "inside_the_film": {"about": "In r²SCAN. The shares of the conductance along [001] weigh each state by its projections on the atoms' spheres, which favour d orbitals.", "layers": 2, "spacings_of_the_top_layers_in_the_bulk_and_here_A": [[2.12, 2.161]], "percent_of_the_conductance_by_layer_from_the_top": [["AlOs", 50.0], ["AlOs", 50.0]]}, "structure_in_r²SCAN": {"repeat_A": [[2.9976, 0.0, 0.0], [0.0, 4.2392, 0.0]], "currents'_directions": {"[001]": [1.0, 0.0, 0.0], "[1-10]": [0.0, 1.0, 0.0]}, "atoms_A": [["Os", 1.499, 0.0, 7.8], ["Al", 0.0, 2.12, 7.139], ["Os", 1.499, 2.12, 9.3], ["Al", 0.0, 0.0, 9.961]]}, "run_times": ["r²SCAN relaxation of a bulk crystal, in VASP (2 atoms): 13 s on 16 vCPUs (AMD EPYC).", "r²SCAN bands of a bulk crystal, in VASP (2 atoms): 427 s on 16 vCPUs (AMD EPYC).", "PBEsol relaxation of a bulk crystal, in VASP, 2 runs (2 atoms): 7 to 10 s each on 16 vCPUs (AMD EPYC, Intel Xeon).", "PBEsol bands of a bulk crystal, in VASP (2 atoms): 176 s on 16 vCPUs (AMD EPYC).", "RPBE relaxation of a bulk crystal, in VASP, 2 runs (2 atoms): 8 to 12 s each on 16 vCPUs (AMD EPYC).", "RPBE bands of a bulk crystal, in VASP (2 atoms): 134 s on 16 vCPUs (Intel Xeon).", "PBEsol bands with spin–orbit coupling of a bulk crystal, in VASP (2 atoms): 697 s on 16 vCPUs (AMD EPYC).", "PBEsol relaxation of a film, in VASP, 2 runs (4 atoms): 68 to 167 s each on 16 vCPUs (AMD EPYC, Intel Xeon).", "r²SCAN relaxation of a film, in VASP (4 atoms): 97 s on 16 vCPUs (Intel Xeon).", "r²SCAN single point of a film, in VASP, 2 runs (4 atoms): 199 to 401 s each on 16 vCPUs (AMD EPYC, Intel Xeon).", "r²SCAN bands of a film, in VASP (4 atoms): 1,007 s on 16 vCPUs (AMD EPYC).", "r²SCAN single point of a bulk crystal, in VASP (2 atoms): 202 s on 16 vCPUs (AMD EPYC).", "PBEsol bands of a film, in VASP (4 atoms): 424 s on 16 vCPUs (AMD EPYC).", "PBEsol single point of a bulk crystal, in VASP (2 atoms): 40 s on 16 vCPUs (Intel Xeon).", "RPBE bands of a film, in VASP (4 atoms): 801 s on 16 vCPUs (AMD EPYC).", "RPBE single point of a bulk crystal, in VASP (2 atoms): 67 s on 16 vCPUs (Intel Xeon).", "PBEsol bands with spin–orbit coupling of a film, in VASP (4 atoms): 2,286 s on 16 vCPUs (AMD EPYC)."]}